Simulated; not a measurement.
{"formula": "Ba2Sr(AsO4)2", "space_group": "R-3m", "property": "spin–orbit splittings at the band edges", "method": {"name": "r²SCAN with spin–orbit coupling", "program": "dft", "known_error": "In our tests on 11 semiconductors with no atom heavier than tellurium, r²SCAN's split-off energies were typically 5% under the measured ones (in Carrier and Wei, arXiv:cond-mat/0403409), while its gaps are usually too narrow, and its spin splittings have had only one test against measurement (Sakano et al., arXiv:1205.3005)."}, "notes": ["The bands, and so the gap, were made self-consistent with spin–orbit coupling, with no atom moved.", "The crystal has an inversion, which with time reversal keeps every level twofold, so no band's spins are split.", "Coordinates of k are in the reciprocal axes of the conventional cell.", "The remaining notes are on the crystal's structure and ground state.", "The gap in r²SCAN is typically 20 to 30% too narrow, by our tests."], "values": {"r²SCAN_gap_without_the_coupling_eV": 5.15, "r²SCAN_gap_with_the_coupling_eV": 5.14, "valence_top_at": "zone-boundary point k = (0, 0, 1.5)", "conduction_bottom_at": "Γ", "valence_spin_splitting_meV": 0, "valence_spin_splitting_coefficient_α_eV_Å": 0, "conduction_spin_splitting_meV": 0, "conduction_spin_splitting_coefficient_α_eV_Å": 0}, "structure": {"cell": {"a": 5.726, "c": 21.01}, "sites": [["Ba", "6c", 0, 0, 0.2045], ["Sr", "3a", 0, 0, 0], ["As", "6c", 0, 0, 0.4037], ["O", "6c", 0, 0, 0.324], ["O", "18h", 0.1615, 0.8385, 0.5695]], "relaxed_in": "r²SCAN", "starting_structure": "a calculated one, made by putting other elements into a structure from the Materials Project or the Crystallography Open Database and relaxing it with the learned potential PET-OMat"}, "ground_state": {"method": "r²SCAN", "program": "dft", "energy_above_hull_meV_per_atom": 9, "magnetic_order": "none"}, "notes_on_the_results": {"notes": ["Without the coupling, neither edge is a threefold level that lies clear of the other bands, so no split-off energy is given."]}, "run_times": {"this_property": ["r²SCAN+SOC single point with band energies (13 atoms, 4×4×4 k-mesh, with a search for the band edges over many further k-points): 13 s on 16 vCPUs (AMD EPYC)."]}}